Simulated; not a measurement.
{"film": "amorphous TiSi₂O₆", "guest": "Fe", "method": "Plane-wave PAW DFT in our DFT code, at Γ, in fixed periodic cells with one added atom of the guest. Many starts were proposed by a learned potential, and r²SCAN found every structure here, with a cutoff of 330 eV, coarse grids and a held total spin. Energies are single points at those structures, with a free spin and the program's search for lower electronic states, in r²SCAN, r²SCAN+rVV10 and PBEsol at 570 eV, and in HSE06 and DD-PBE0 at 510 eV. (The cutoffs are smooth, and the program's warnings quote their upper ends, 10% higher.) Another method may prefer another site, spin or path than r²SCAN's. DD-PBE0 is PBE0 with 1/ε∞ of exact exchange, here 0.37. A full shell with a wide gap was tested for a magnetic state only in r²SCAN. There is no spin–orbit coupling, and no thermal or zero-point term. A cell's highest filled and lowest empty Kohn–Sham levels are given where they lie at the guest, shifted for its images, which can put them outside the gap.", "cells": "The film is modelled by 5 periodic cells, with no surface, which were chosen from 8 for a low energy and a wide gap. They were quenched from the melt, with springs to keep hot anions from pairing: 3 by the learned potential NEP89, under 1 GPa, at a median of about 10 K/ps and 2 by the learned potential PET-MAD-S 1.6 at a median of about 300 K/ps. The learned potential PET-MAD-S 1.6 then annealed each briefly and kept whichever of 210 or more local disturbances lowered it, and r²SCAN+rVV10 relaxed it to zero stress. This record uses 2 of them.", "check_against_measurements": "We found no measured energy of solution or charge level to check these against. Ten ions' bonds in silica, two silicate glasses and As₂Se₃ were a mean of 3.7% from those in X-ray absorption, and mostly too long, which missed our mark of 3%. The measured ions have compensating charges nearby, which these lack, and six are in a glass of another composition.", "known_errors": "Cells scatter by a median 0.14 eV, and in 10 trials another seed's first search moved the stablest energy by a mean of 0.15 eV (each about 6% of a typical one), and at worst by 0.65 eV. In cells four times as large, 9 energies at charge +1 moved by a mean of 0.02 eV (about 1%), 16 at +2 by 0.10 eV (2%), and 10 at higher charges by 0.25 eV (5%), and at worst by 0.53 eV. About a tenth of charged sites have a potential that is centred away from the guest, and can be further off. VASP's r²SCAN, at the same structures, differed from 21 energies of solution by a mean of 0.04 eV (1.5%). A search twice as hard found a site over 0.1 eV lower for 16 of 81 charges, and ended that much higher for 3. Real films have rarer and deeper sites, and other defects, than a few small cells do, and their density may differ.", "film_alone": {"atoms_in_a_cell": {"O": 72, "Si": 24, "Ti": 12}, "density_g_per_cm3": 2.47, "r²SCAN_permittivity_at_Γ_as_a_median_of_three_cells": {"static": 5.7, "optical": 2.7}, "gap_at_Γ_eV": {"r²SCAN": 3.78, "r²SCAN+rVV10": 3.78, "PBEsol": 3.38, "HSE06": 5.08, "DD-PBE0": 7.1}}, "definitions": "An energy of solution is that of moving one atom from its own crystal (ferromagnetic bcc Fe, relaxed in each semilocal method on a dense mesh), or from the vacuum, to the lowest site found in a cell. Any electrons go to or from the middle of that method's gap. A real contact sets another Fermi level, and each eV higher adds the charge × 1 eV, so a negative energy needn't mean that the metal dissolves. A charge is the whole cell's, and needn't be the guest's oxidation state. Its images are corrected by Kumagai and Oba's scheme. Charges from −1 to +3 were tried. A learned potential relaxed over 100 starts in a cell, in its voids and its bonds, and at each charge r²SCAN relaxed the lowest few and some others. In cell 1 r²SCAN also started from low sites found there for W, Ru and Ni. In cell 2 r²SCAN also started from low sites found there for Mn and Ir. The guest replaces no atom, so a slow reaction with the film could end lower. A charge has values only if r²SCAN leaves no loose electron, hole or spin in the film in at least half of the cells, though the film's own bonds may take up or give a pair of electrons. A level under 0 or over the gap lies in a band. Two of the film's atoms count as bonded up to 0.33 Å over their covalent radii's sum, unless both are Si, Ge, B or P and they share two or more N, O or C neighbours. A bond is listed as broken or made only if their distance also changes by over 0.5 Å, and a metal's contacts with metals, Si or Ge aren't listed.", "stablest_charge_at_mid-gap": {"r²SCAN": "+2", "r²SCAN+rVV10": "+2", "PBEsol": "+2", "HSE06": "+2", "DD-PBE0": "+2"}, "its_mean_energy_of_solution_eV": {"from_its_crystal": {"r²SCAN": -0.3, "r²SCAN+rVV10": -0.34, "PBEsol": 0.83}, "from_the_free_atom": {"r²SCAN": -4.92, "r²SCAN+rVV10": -5.22, "PBEsol": -4.83, "HSE06": -4.72, "DD-PBE0": -5.07}}, "references'_moments_μB": {"the_free_atom": 4.0, "an_atom_of_its_crystal": {"r²SCAN": 2.6, "r²SCAN+rVV10": 2.6, "PBEsol": 2.1}}, "mean_charge_levels_over_the_valence_edge_eV": {"r²SCAN": {"+3/+2": 0.6}, "r²SCAN+rVV10": {"+3/+2": 0.61}, "PBEsol": {"+3/+2": 0.49}, "HSE06": {"+3/+2": 1.01}, "DD-PBE0": {"+3/+2": 2.03}}, "methods_agree_on": {"the_stablest_charge": true, "the_sign_from_its_crystal": false, "the_sign_from_the_free_atom": true}, "by_charge": {"+2": {"mean_from_its_crystal_eV": {"r²SCAN": -0.3, "r²SCAN+rVV10": -0.34, "PBEsol": 0.83}, "mean_from_the_free_atom_eV": {"r²SCAN": -4.92, "r²SCAN+rVV10": -5.22, "PBEsol": -4.83, "HSE06": -4.72, "DD-PBE0": -5.07}, "r²SCAN_lowest_sites": {"cell 1": {"from_its_crystal_eV": -0.56, "charge_correction_in_that_eV": 0.81, "film's_bonds_changed": {"broken": {"Ti–O": 2}, "made": {"Ti–O": 4}}, "guest's_Bader_charge_e": 1.45, "cell's_moment_μB": 4.0, "guest's_Hirshfeld_moment_μB": 3.61, "highest_filled_level": {"over_the_film's_valence_edge_eV": 1.37, "share_on_the_guest": 0.89}}, "cell 2": {"charge_correction_in_that_eV": 1.14, "film's_bonds_changed": "none", "neighbours_Å": "O 1.88, O 2.02, O 2.15, O 2.18", "guest's_Bader_charge_e": 1.47, "cell's_moment_μB": 4.0, "guest's_Hirshfeld_moment_μB": 3.63, "highest_filled_level": {"over_the_film's_valence_edge_eV": 0.61, "share_on_the_guest": 0.92}, "lowest_empty_level": {"over_the_film's_valence_edge_eV": 2.22, "share_on_the_guest": 0.78}}}}}, "charges_with_no_value": {"−1": "In r²SCAN an electron lies in the film, away from the guest, in most or all of the cells.", "0": "In r²SCAN an electron lies in the film, away from the guest, in most or all of the cells.", "+1": "In r²SCAN an electron lies in the film, away from the guest, in most or all of the cells."}, "doubts": ["Some of these results are doubtful; see the notes after them."], "notes_on_the_results": {"doubts": ["At charge +2 in cell 1, the film ends 0.06 eV lower in r²SCAN once the guest is taken out again, and that gain isn't counted.", "At charge +3 in cell 1, the film ends 0.06 eV lower in r²SCAN once the guest is taken out again, and that gain isn't counted."]}, "run_times": ["the guest's starting places, by geometry alone, 2 runs: 8 to 12 s each on 4 vCPUs (AMD EPYC 9755).", "relaxations with a learned potential, and not DFT, 20 runs (109 atoms): 6 to 27 s each on one shared H100.", "relaxations at each charge, in r²SCAN at the searches' cutoff, in our DFT code, 2 runs (109 atoms): 223 to 297 s each on one H100.", "relaxations at each charge, in r²SCAN at the searches' cutoff, in our DFT code, 4 runs (109 atoms): 686 to 1,677 s each on 4 vCPUs (AMD EPYC 9755).", "single points in r²SCAN, then r²SCAN+rVV10, then PBEsol, with the search for lower states, in our DFT code, 6 runs (108 to 109 atoms): 96 to 468 s each on 8 vCPUs (AMD EPYC, AMD EPYC 9755).", "single points in HSE06, then DD-PBE0, with the search for lower states, in our DFT code, 2 runs (108 atoms): 19 to 23 s each on one H200.", "relaxations of the film with the guest taken out, in r²SCAN at the searches' cutoff, in our DFT code, 2 runs (108 atoms): 212 to 340 s each on 4 vCPUs (AMD EPYC 9755).", "single points in r²SCAN, with the search for lower states, in our DFT code (108 atoms): 344 s on 8 vCPUs (AMD EPYC 9755).", "single points in HSE06, then DD-PBE0, with the search for lower states, in our DFT code, 4 runs (109 atoms): 31 to 51 s each on one H100.", "the free atom in r²SCAN, in our DFT code (1 atoms): 56 s on 8 vCPUs (AMD EPYC).", "the free atom in r²SCAN+rVV10, in our DFT code (1 atoms): 90 s on 8 vCPUs (AMD EPYC).", "the free atom in PBEsol, in our DFT code (1 atoms): 75 s on 8 vCPUs (AMD EPYC).", "the free atom in HSE06, in our DFT code (1 atoms): 60 s on 8 vCPUs (AMD EPYC).", "the free atom in DD-PBE0, in our DFT code (1 atoms): 209 s on 8 vCPUs (AMD EPYC 9755).", "the guest's own crystal, relaxed in r²SCAN, in our DFT code (1 atoms): 8 s on 8 vCPUs (AMD EPYC).", "the guest's own crystal, relaxed in r²SCAN+rVV10, in our DFT code (1 atoms): 10 s on 8 vCPUs (AMD EPYC).", "the guest's own crystal, relaxed in PBEsol, in our DFT code (1 atoms): 7 s on 8 vCPUs (AMD EPYC)."]}